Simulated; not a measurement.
{"formula": "NiSc6Br10", "space_group": "P-1", "property": "relaxed structure and formation energy", "method": {"name": "r²SCAN+rVV10", "program": "dft"}, "notes": ["A learned potential took the relaxation's first steps, and DFT finished it. No distortion of lower symmetry was looked for, except any that an order of spins or orbitals brings, so the crystal may be unstable against one.", "The hull is built from a list of measured and predicted phases of these elements, in the same method. Most of those were relaxed by a learned potential and then loosely by DFT, which in a few left the potential's cell as it was.", "In our tests the cohesive energies of 22 transition metals missed by 0.4 eV per atom on average, and a compound carries its elements' errors in proportion.", "A label such as Sc1 counts that element's sites, in the structure's order.", "Our list of phases has no other structure of this formula, so none was compared."], "caution": "Some of these results are doubtful; see the notes after them.", "structure": {"cell": {"a": 6.764, "b": 8.516, "c": 8.542, "alpha": 107.55, "beta": 97.04, "gamma": 104.94}, "sites": [["Ni", "1a", 0, 0, 0], ["Sc", "2i", 0.0289, 0.7069, 0.9111], ["Sc", "2i", 0.1171, 0.0407, 0.7535], ["Sc", "2i", 0.3568, 0.1305, 0.1713], ["Br", "2i", 0.0878, 0.3704, 0.8199], ["Br", "2i", 0.2111, 0.7367, 0.6478], ["Br", "2i", 0.2624, 0.0886, 0.4622], ["Br", "2i", 0.3554, 0.4542, 0.274], ["Br", "2i", 0.4536, 0.8168, 0.0921]], "relaxed_in": "r²SCAN+rVV10", "before_relaxation": {"source": "a guess, made by putting other elements into another crystal's structure, and relaxing or resizing it with learned potentials", "space_group": "P-1", "cell": {"a": 6.837, "b": 8.664, "c": 8.707, "alpha": 107.26, "beta": 96.73, "gamma": 104.38}, "sites": [["Ni", "1a", 0, 0, 0], ["Sc", "2i", 0.0326, 0.7117, 0.9142], ["Sc", "2i", 0.1176, 0.0431, 0.7572], ["Sc", "2i", 0.3507, 0.1271, 0.1696], ["Br", "2i", 0.0859, 0.3685, 0.8236], ["Br", "2i", 0.2187, 0.7454, 0.6583], ["Br", "2i", 0.2551, 0.0853, 0.4565], ["Br", "2i", 0.345, 0.4446, 0.27], ["Br", "2i", 0.4561, 0.8199, 0.0908]]}}, "values": {"formation_energy_eV_per_atom": -1.678, "energy_above_hull_meV_per_atom": 0, "cohesive_energy_eV_per_atom": 4.33, "band_gap_eV": 0.74, "gap_is_direct": false, "least_direct_gap_eV": 0.83, "density_g_per_cm3": 4.23, "volume_Å3_per_atom": 26.03, "magnetic_order": "none", "dimensions_of_bonding": 3, "is_polar": false, "nearest_neighbours_Å": {"Ni–Sc": 2.43, "Sc–Br": 2.63}, "neighbours": {"Ni": "6 Sc (2 at 2.43, 2 at 2.44 and 2 at 2.45 Å) [octahedron, angles 86 to 94°]", "Sc1": "1 Ni at 2.45 Å, 5 Br at 2.64 to 2.88 Å and 3 Sc (1 at 3.35 and 2 at 3.45 Å)", "Sc2 and Sc3": "1 Ni at 2.43 to 2.44 Å, 5 Br at 2.63 to 2.89 Å and 4 Sc at 3.35 to 3.56 Å", "Br1, Br2 and Br3": "3 Sc at 2.71 to 2.89 Å", "Br4": "2 Sc at 2.63 and 2.64 Å (79° apart)", "Br5": "4 Sc (1 at 2.81, 2 at 2.82 and 1 at 2.86 Å)"}, "lowest_mixture_of_other_formulas": [{"formula": "NiSc7Br12", "space_group": "R-3", "share_of_atoms": 0.98, "formation_energy_eV_per_atom": -1.699, "structure_is_from": "the Materials Project"}, {"formula": "ScNi", "space_group": "Pm-3m", "share_of_atoms": 0.02, "formation_energy_eV_per_atom": -0.461, "structure_is_from": "the Materials Project"}], "energy_above_that_mixture_meV_per_atom": -3}, "notes_on_the_results": {"notes": ["Through its 5 Br, Sc1 shares edges with 2 Sc, and corners with 6 Sc (Sc–Br–Sc 78 to 174°). Through its 5 Br, Sc2 shares edges with 2 Sc, and corners with 7 Sc (Sc–Br–Sc 77 to 174°). Through its 5 Br, Sc3 shares edges with 3 Sc, and corners with 5 Sc (Sc–Br–Sc 77 to 174°). That count leaves out Ni.", "The formation energy is relative to ferromagnetic fcc Ni, hcp Sc (ferromagnetic in r²SCAN+rVV10, unlike the real metal; the moments lower that metal by about 40 meV per Sc atom) and solid Br₂.", "The relaxed crystal is itself among the listed phases, one built by analogy with a form of Y₆NiBr₁₀.", "No lower state came from starting with parallel or opposed spins.", "The band gap is indirect, from the zone-boundary point k = (0.5, 0, 0) to the zone-boundary point k = (0, 0, 0.5). The least direct gap lies at the zone-boundary point k = (0.5, 0, 0). Here k is in the reciprocal axes of the conventional cell.", "At its size, the gap in r²SCAN+rVV10 is typically 20 to 40% too narrow, by our tests, and can be under half the real one."], "on_the_method": {"known_error": "On compounds with a large volume per atom in our tests, it missed measured formation enthalpies by 0.06 eV per atom and volumes by 1.7% on average. Its competing phases and elements may have used any of our builds. Put on one zero, their energies agreed within 0.13 meV per atom in nine of ten, but about one magnetic run in fifty ended in another state."}}, "run_times": {"relaxation_and_ground_state": ["The learned potential PET-OMat, first guess at the structure, which DFT may not use (17 atoms): 8 s on 4 vCPUs (Intel Xeon).", "r²SCAN+rVV10 single point, 11 runs: from 3 s (17 atoms, 36 k-points, light settings) to 48 s (34 atoms, 18 k-points, spin-polarised, light settings) on 16 vCPUs, summing to 3.9 min.", "r²SCAN+rVV10 relaxation (17 atoms, 48 k-points, 6 steps): 32 s on 16 vCPUs (Intel Xeon).", "r²SCAN+rVV10 single point with band energies, 3 runs (17 atoms, 60 k-points): from 7 s (bands at 30 k-points) to 28 s (bands at 82 k-points) on 16 vCPUs, summing to 57 s.", "Together these used 86 vCPU-minutes."]}}